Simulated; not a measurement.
{"formula": "SrBi7Ti6O24", "space_group": "P1", "property": "electric field gradients and quadrupole couplings", "method": {"name": "r²SCAN", "program": "dft", "known_error": "In our tests on 74 crystals, none a known magnet or with a U, 83 quadrupole couplings lay typically 10% from the measured ones, but small ones can be far off, and in four salts with nearly degenerate d orbitals Fe's Mössbauer splittings were mostly 1.6 to 3 times too large."}, "notes": ["The gradients are for atoms at rest. Vzz is the tensor's principal value of largest size. A coupling is the size of eQVzz/h, for the isotope's tabulated quadrupole moment Q (Stone, IAEA, INDC(NDS)-0833, 2021, and for Bi arXiv:2503.19488). A site's number counts its element's sites in the structure's order. The gradients are calculated with harder PAW data than usual, which can change the gradients at elements other than Bi by about a tenth.", "Spin–orbit coupling is left out, which can move the gradients at and beside Bi. In our tests it moved some heavy elements' by next to nothing, and Bi's in Bi₂Se₃ by over half.", "The gradients are those of the magnetic state, whose order, uneven filling of the orbitals or slight distortion can give a site a gradient or an asymmetry that the structure's symmetry forbids. Where it makes a site's atoms differ, the largest is given. An NQR line leaves out the hyperfine field of that order, which would split it.", "The remaining notes are on the crystal's structure and ground state.", "r²SCAN can choose the wrong magnetic order, or give one to a crystal that really has none."], "caution": "Some of these results are doubtful; see the notes after them.", "structure": {"cell": {"a": 5.39, "b": 5.405, "c": 17.007, "alpha": 81.05, "beta": 89.74, "gamma": 89.83}, "sites": [["Sr", "1a", -0.001, -0.0035, 0.0032], ["Bi", "1a", 0.0168, 0.9006, 0.3026], ["Bi", "1a", 0.4796, 0.3955, 0.3038], ["Bi", "1a", 0.4875, 0.6748, 0.7391], ["Bi", "1a", 0.5196, 0.5077, 0.0253], ["Bi", "1a", 0.5152, 0.8249, 0.4554], ["Bi", "1a", 0.9727, 0.3275, 0.4565], ["Bi", "1a", 0.9943, 0.1473, 0.749], ["Ti", "1a", 0.0027, 0.4221, 0.1369], ["Ti", "1a", 0.4814, 0.1836, 0.6199], ["Ti", "1a", 0.4864, 0.0587, 0.8759], ["Ti", "1a", 0.4872, 0.9343, 0.1377], ["Ti", "1a", 0.9973, 0.5543, 0.8775], ["Ti", "1a", 0.9922, 0.674, 0.6191], ["O", "1a", 0.0306, 0.3614, 0.2409], ["O", "1a", 0.0749, 0.565, 0.7516], ["O", "1a", 0.182, 0.3613, 0.621], ["O", "1a", 0.1826, 0.84, 0.8743], ["O", "1a", 0.2376, 0.5929, 0.3784], ["O", "1a", 0.2425, 0.6866, 0.1062], ["O", "1a", 0.2532, 0.0932, 0.3781], ["O", "1a", 0.2424, 0.19, 0.1044], ["O", "1a", 0.275, 0.321, 0.8866], ["O", "1a", 0.2849, 0.8639, 0.6246], ["O", "1a", 0.4186, 0.0794, 0.7506], ["O", "1a", 0.455, 0.8798, 0.2415], ["O", "1a", 0.5316, 0.9429, 0.9823], ["O", "1a", 0.5612, 0.2271, 0.517], ["O", "1a", 0.6987, 0.758, 0.844], ["O", "1a", 0.7302, 0.6727, 0.1168], ["O", "1a", 0.7006, 0.4275, 0.6582], ["O", "1a", 0.7358, 0.5893, 0.3782], ["O", "1a", 0.7517, 0.0905, 0.378], ["O", "1a", 0.7609, 0.9142, 0.6555], ["O", "1a", 0.7382, 0.1868, 0.1136], ["O", "1a", 0.7802, 0.2537, 0.8572], ["O", "1a", 0.9266, 0.7213, 0.5154], ["O", "1a", 0.9325, 0.5067, 0.9848]], "relaxed_in": "r²SCAN", "starting_structure": "a guess, made by putting other elements into another crystal's structure, and relaxing or resizing it with learned potentials"}, "values": {"sites": {"Sr": {"Vzz_1e21_V_per_m2": -2.51, "asymmetry": 0.67, "isotope": "87Sr", "quadrupole_coupling_size_MHz": 18.5, "highest_NQR_line_MHz": 2.97}, "Bi1": {"Vzz_1e21_V_per_m2": -40.9, "asymmetry": 0.43, "Vzz_axis": "at 22° to its shortest bond (to O)", "isotope": "209Bi", "quadrupole_coupling_size_MHz": 418, "highest_NQR_line_MHz": 68.6}, "Bi2": {"Vzz_1e21_V_per_m2": -39.3, "asymmetry": 0.39, "Vzz_axis": "at 30° to its shortest bond (to O)", "isotope": "209Bi", "quadrupole_coupling_size_MHz": 401, "highest_NQR_line_MHz": 65.9}, "Bi3": {"Vzz_1e21_V_per_m2": -12.4, "asymmetry": 0.75, "Vzz_axis": "at 41° to its shortest bond (to O)", "isotope": "209Bi", "quadrupole_coupling_size_MHz": 127, "highest_NQR_line_MHz": 20.2}, "Bi4": {"Vzz_1e21_V_per_m2": -26.9, "asymmetry": 0.57, "Vzz_axis": "towards a neighbouring O", "isotope": "209Bi", "quadrupole_coupling_size_MHz": 274, "highest_NQR_line_MHz": 44.5}, "Bi5": {"Vzz_1e21_V_per_m2": -37.3, "asymmetry": 0.36, "Vzz_axis": "at 19° to its shortest bond (to O)", "isotope": "209Bi", "quadrupole_coupling_size_MHz": 381, "highest_NQR_line_MHz": 62.8}, "Bi6": {"Vzz_1e21_V_per_m2": -37.0, "asymmetry": 0.37, "Vzz_axis": "at 15° to its shortest bond (to O)", "isotope": "209Bi", "quadrupole_coupling_size_MHz": 378, "highest_NQR_line_MHz": 62.2}, "Bi7": {"Vzz_1e21_V_per_m2": 21.1, "asymmetry": 0.18, "Vzz_axis": "at 75° to its shortest bond (to O)", "isotope": "209Bi", "quadrupole_coupling_size_MHz": 216, "highest_NQR_line_MHz": 35.8}, "Ti1": {"Vzz_1e21_V_per_m2": 2.16, "asymmetry": 0.42, "isotope": "49Ti", "quadrupole_coupling_size_MHz": 12.9, "highest_NQR_line_MHz": 2.71}, "Ti2": {"Vzz_1e21_V_per_m2": -2.8, "asymmetry": 0.72, "isotope": "49Ti", "quadrupole_coupling_size_MHz": 16.7, "highest_NQR_line_MHz": 3.39}, "Ti3": {"Vzz_1e21_V_per_m2": 1.69, "asymmetry": 0.66, "isotope": "49Ti", "quadrupole_coupling_size_MHz": 10.1, "highest_NQR_line_MHz": 2.06}, "Ti4": {"Vzz_1e21_V_per_m2": 2.79, "asymmetry": 0.36, "isotope": "49Ti", "quadrupole_coupling_size_MHz": 16.7, "highest_NQR_line_MHz": 3.52}, "Ti5": {"Vzz_1e21_V_per_m2": -1.56, "asymmetry": 0.44, "isotope": "49Ti", "quadrupole_coupling_size_MHz": 9.31, "highest_NQR_line_MHz": 1.95}, "Ti6": {"Vzz_1e21_V_per_m2": 2.25, "asymmetry": 0.21, "isotope": "49Ti", "quadrupole_coupling_size_MHz": 13.4, "highest_NQR_line_MHz": 2.87}, "O1": {"Vzz_1e21_V_per_m2": -2.05, "asymmetry": 0.49, "isotope": "17O", "quadrupole_coupling_size_MHz": 1.27, "highest_NQR_line_MHz": 0.366}, "O2": {"Vzz_1e21_V_per_m2": 6.21, "asymmetry": 0.39, "isotope": "17O", "quadrupole_coupling_size_MHz": 3.84, "highest_NQR_line_MHz": 1.12}, "O3": {"Vzz_1e21_V_per_m2": -1.83, "asymmetry": 0.71, "isotope": "17O", "quadrupole_coupling_size_MHz": 1.13, "highest_NQR_line_MHz": 0.314}, "O4": {"Vzz_1e21_V_per_m2": 1.39, "asymmetry": 0.8, "isotope": "17O", "quadrupole_coupling_size_MHz": 0.862, "highest_NQR_line_MHz": 0.236}, "O5": {"Vzz_1e21_V_per_m2": -3.1, "asymmetry": 0.68, "isotope": "17O", "quadrupole_coupling_size_MHz": 1.92, "highest_NQR_line_MHz": 0.535}, "O6": {"Vzz_1e21_V_per_m2": -3.54, "asymmetry": 0.1, "isotope": "17O", "quadrupole_coupling_size_MHz": 2.19, "highest_NQR_line_MHz": 0.656}, "O7": {"Vzz_1e21_V_per_m2": -3.57, "asymmetry": 0.64, "isotope": "17O", "quadrupole_coupling_size_MHz": 2.21, "highest_NQR_line_MHz": 0.621}, "O8": {"Vzz_1e21_V_per_m2": -2.67, "asymmetry": 0.7, "isotope": "17O", "quadrupole_coupling_size_MHz": 1.65, "highest_NQR_line_MHz": 0.459}, "O9": {"Vzz_1e21_V_per_m2": 1.29, "asymmetry": 0.64, "isotope": "17O", "quadrupole_coupling_size_MHz": 0.798, "highest_NQR_line_MHz": 0.224}, "O10": {"Vzz_1e21_V_per_m2": -3.29, "asymmetry": 0.41, "isotope": "17O", "quadrupole_coupling_size_MHz": 2.04, "highest_NQR_line_MHz": 0.592}, "O11": {"Vzz_1e21_V_per_m2": 3.48, "asymmetry": 0.24, "isotope": "17O", "quadrupole_coupling_size_MHz": 2.16, "highest_NQR_line_MHz": 0.639}, "O12": {"Vzz_1e21_V_per_m2": -2.13, "asymmetry": 0.23, "isotope": "17O", "quadrupole_coupling_size_MHz": 1.32, "highest_NQR_line_MHz": 0.391}, "O13": {"Vzz_1e21_V_per_m2": 2.45, "asymmetry": 0.65, "isotope": "17O", "quadrupole_coupling_size_MHz": 1.52, "highest_NQR_line_MHz": 0.425}, "O14": {"Vzz_1e21_V_per_m2": -2.56, "asymmetry": 0.84, "isotope": "17O", "quadrupole_coupling_size_MHz": 1.58, "highest_NQR_line_MHz": 0.43}, "O15": {"Vzz_1e21_V_per_m2": 7.38, "asymmetry": 0.55, "isotope": "17O", "quadrupole_coupling_size_MHz": 4.57, "highest_NQR_line_MHz": 1.3}, "O16": {"Vzz_1e21_V_per_m2": -4.46, "asymmetry": 0.42, "isotope": "17O", "quadrupole_coupling_size_MHz": 2.76, "highest_NQR_line_MHz": 0.801}, "O17": {"Vzz_1e21_V_per_m2": 3.73, "asymmetry": 0.69, "isotope": "17O", "quadrupole_coupling_size_MHz": 2.31, "highest_NQR_line_MHz": 0.644}, "O18": {"Vzz_1e21_V_per_m2": -2.7, "asymmetry": 0.75, "isotope": "17O", "quadrupole_coupling_size_MHz": 1.67, "highest_NQR_line_MHz": 0.46}, "O19": {"Vzz_1e21_V_per_m2": 2.31, "asymmetry": 0.68, "isotope": "17O", "quadrupole_coupling_size_MHz": 1.43, "highest_NQR_line_MHz": 0.399}, "O20": {"Vzz_1e21_V_per_m2": -2.46, "asymmetry": 0.67, "isotope": "17O", "quadrupole_coupling_size_MHz": 1.52, "highest_NQR_line_MHz": 0.425}, "O21": {"Vzz_1e21_V_per_m2": -3.28, "asymmetry": 0.15, "isotope": "17O", "quadrupole_coupling_size_MHz": 2.03, "highest_NQR_line_MHz": 0.606}, "O22": {"Vzz_1e21_V_per_m2": -2.61, "asymmetry": 0.64, "isotope": "17O", "quadrupole_coupling_size_MHz": 1.62, "highest_NQR_line_MHz": 0.454}, "O23": {"Vzz_1e21_V_per_m2": -2.55, "asymmetry": 0.37, "isotope": "17O", "quadrupole_coupling_size_MHz": 1.58, "highest_NQR_line_MHz": 0.461}, "O24": {"Vzz_1e21_V_per_m2": 2.79, "asymmetry": 0.33, "isotope": "17O", "quadrupole_coupling_size_MHz": 1.73, "highest_NQR_line_MHz": 0.507}}}, "ground_state": {"method": "r²SCAN", "program": "dft", "energy_above_hull_meV_per_atom": 18, "magnetic_order": "ferromagnetic", "kind_of_order_is_decided_in_this_method": false}, "notes_on_the_results": {"notes": ["By Löwdin's projections, Bi1's p orbital along the axis of Vzz holds 0.62 electrons, and the two across it 0.51 each on average; Bi2's p orbital along the axis of Vzz holds 0.62 electrons, and the two across it 0.51 each on average; Bi5's p orbital along the axis of Vzz holds 0.61 electrons, and the two across it 0.51 each on average. These counts move charge from anions to cations, so they compare only between sites with like neighbours, and to about 0.03 electron. In our tests an imbalance of under 0.2 electron followed the gradient poorly.", "Where the asymmetry is near 1, Vzz's sign and axis say little.", "The remaining notes are on the crystal's structure and ground state.", "The magnetic order is undecided, since the lowest states are too close to rank with confidence.", "The gap depends on the order: in r²SCAN and on the same k-points, another state, with opposed spins and no net moment, has a gap that is 0.22 eV wider.", "The ground state's band edges weren't searched for again with spin–orbit coupling, so its gap with that may be too wide.", "In r²SCAN, a gap as narrow as this crystal's is often half the real one, or less."]}, "run_times": {"this_property": ["r²SCAN single point with electric field gradients (38 atoms, 96 k-points, spin-polarised, 800 eV cutoff): 12 min on 16 vCPUs (AMD EPYC).", "r²SCAN single point (38 atoms, 96 k-points, spin-polarised): 3.9 min on 16 vCPUs (AMD EPYC).", "Together these used 4.3 vCPU-hours."]}}